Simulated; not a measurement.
{"fragment": "SiH3F", "formula": "SiH3F", "face": "CoSi₂(111)", "about": "Part of a network of reactions for the thermal atomic layer deposition of CoSi2 on itself. The slab was cut from the crystal at rev-vdW-DF2's lattice (a = 5.349 Å), and is 10.7 Å thick, with its lowest 50% of atoms held and Si outermost. In rev-vdW-DF2 it had the lowest surface energy of 18 endings of 9 low-index faces that aren't polar, each in its smallest cell, at chemical potentials midway between those of the film's equilibria with its two neighbouring solids. In rev-vdW-DF2's tests of this slab with Cl, CO and an adatom, a finer k-mesh than the energies' moved an energy of adsorption by up to 0.02 eV (1.6%), a wider cell (where the site was the same) by 0.01 eV (1.2%), and more held layers by 0.09 eV (7.5%), where the percentages are of those energies' mean size.", "method": "Plane-wave PAW DFT. rev-vdW-DF2 made the structures and vibrations, from starts that learned potentials proposed, and r²SCAN+rVV10, optB88-vdW and RPBE are single points on those structures. optB88-vdW is close kin to rev-vdW-DF2, so their agreement shows little, and RPBE has no dispersion, so it binds large fragments too weakly. A star marks what is adsorbed. Each fragment is alone in its cell on a clean face, where a film that grows is crowded and rough. Energies are electronic, with no zero-point energy unless they say so. The slab is Co36Si72, with its lowest 54 atoms held, in a cell of 1.12 nm² by 30 Å, with a dipole correction. Its k-mesh is 2×2 shifted for structures and 3×3 shifted for energies, which are extrapolated from a Gaussian smearing of 0.2 eV. Each energy had a search for lower electronic states. rev-vdW-DF2's also tested for a magnet, and the other methods have spin only where it found one. Free molecules and solids were relaxed in rev-vdW-DF2 too, in cells and meshes of their own, and each method has one cutoff for them and the slab. Atoms count as bonded within 1.22 times the sum of their covalent radii plus 0.1 Å, and hollows of different stacking aren't told apart. Wavenumbers are with the slab held still, so by the reduced mass the stretch of a bond to one of its atoms is too low, by up to about half where that atom is much the lighter.", "search": "The learned potential PET-MAD relaxed 40 starts, which were made by bringing the free molecule down onto the face, so a form that lies behind a barrier isn't among them. It then tried 16 changes to the lowest. Another learned potential relaxed 96 more starts. DFT relaxed 5 of the proposed structures.", "known_errors": ["Against 9 binding energies of H, O and small molecules on Ru, Rh and Ir, derived from measurements, the mean absolute error was 0.33 eV (29% of the mean size) in rev-vdW-DF2, 0.49 (43%) in r²SCAN+rVV10, 0.33 (29%) in optB88-vdW and 0.29 (25%) in RPBE. In rev-vdW-DF2, all of them were too strong. RPBE's error is mostly that of NH₃ and two alkanes, which it binds too weakly or not at all. In rev-vdW-DF2, 7 differences between them of over 0.2 eV (0.61 on average) were 25% off, and 100% had the right sign. So rev-vdW-DF2 missed our pass mark (0.2 eV and 25%, with differences under 50% off and 85% right in sign). Trends between faces are barely tested. No measured case had a halogen, a precursor or a large ligand, or was on Mo or a compound.", "A random 75 early fragments were searched again, about three times as hard and from another seed. In rev-vdW-DF2 that found a state over 0.1 eV lower (3% of a mean formation energy) in 6 of them, by at most 0.8 eV. The larger ones among them had had about 50 to 65 starts on PET-MAD, where later ones have 112."], "adsorption_energy_eV": {"reaction": "SiH3F(g) → SiH3F*", "rev-vdW-DF2": -0.26, "r²SCAN+rVV10": -0.26, "optB88-vdW": -0.3, "RPBE": 0.09, "range": "0.39 eV, 171% of their mean size (0.04 eV without RPBE)", "signs": "differ, but only by RPBE's"}, "formation_energy_eV": {"reaction": "HF(g) + SiH4(g) → SiH3F* + H2(g)", "rev-vdW-DF2": -1.36, "r²SCAN+rVV10": -1.41, "optB88-vdW": -1.47, "RPBE": -0.89, "range": "0.58 eV, 45% of their mean size (0.11 eV without RPBE)", "signs": "agree"}, "desorption": {"about": "Whole, by detailed balance with an ideal gas, assuming that every collision sticks with no barrier, on 15 sites a nm². It may react sooner. The adsorbate's atoms vibrate harmonically on a rigid slab, with imaginary modes and those under 50 cm⁻¹ raised to that, which understates the entropy of what is loosely bound.", "°C": [200, 300, 400], "rev-vdW-DF2_zero_point_change_on_adsorbing_eV": 0.02, "free_energy_of_adsorption_at_10_Pa_eV": {"rev-vdW-DF2": [0.79, 0.99, 1.19], "r²SCAN+rVV10": [0.79, 0.99, 1.19], "optB88-vdW": [0.74, 0.95, 1.15]}, "log10_rate_constant_per_s": {"rev-vdW-DF2": [12.5, 12.7, 12.9], "r²SCAN+rVV10": [12.5, 12.7, 12.9], "optB88-vdW": [12.0, 12.3, 12.6], "range": [0.5, 0.4, 0.3]}, "unbound_at_this_structure_or_too_weakly_bound_for_a_rate_in": ["RPBE"]}, "in_rev-vdW-DF2": {"bonded": "no bond to the slab", "bonds_to_the_slab_Å": "none, and the nearest contact is 3.35 Å", "own_bonds_Å": {"F1–Si2": 1.61, "Si2–H3": 1.49, "Si2–H4": 1.49, "Si2–H5": 1.49}, "bader_charge_e": -0.04, "bader_charges_e": {"F1": -0.85, "Si2": 2.81, "H3": -0.67, "H4": -0.67, "H5": -0.67}, "work_function_eV": {"clean": 5.15, "with_it": 5.56}, "largest_move_of_a_slab_atom_Å": 0.01, "wavenumbers_cm-1": "20 22 57 73 98 100 717 718 832 909 910 920 2158 2165 2167", "poses_and_their_eV_above_it_on_the_structures_mesh": [["no bond to the slab", 0.0], ["no bond to the slab", 0.04]], "structure_Å": "F1 0.00 0.00 4.83; Si2 0.00 0.01 3.21; H3 1.23 0.73 2.76; H4 0.01 -1.40 2.74; H5 -1.23 0.72 2.76"}, "run_times": ["a search for a fragment's poses with the learned potential PET-MAD (113 atoms): 297 s on 16 vCPUs (AMD EPYC).", "relaxations with a learned potential, and not DFT (113 atoms): 15 s on one shared H100.", "rev-vdW-DF2 relaxation of a slab, 6 runs (108 to 113 atoms): 32 to 496 s each on 16 vCPUs (AMD EPYC, Intel Xeon).", "rev-vdW-DF2 single point on a slab, with a search for lower electronic states, 3 runs (108 to 113 atoms): 27 to 654 s each on 16 vCPUs (AMD EPYC, Intel Xeon).", "r²SCAN+rVV10 single point on a slab, with a search for lower electronic states, 2 runs (108 to 113 atoms): 159 to 387 s each on 16 vCPUs (AMD EPYC, Intel Xeon).", "optB88-vdW single point on a slab, with a search for lower electronic states, 2 runs (108 to 113 atoms): 43 to 75 s each on 16 vCPUs (AMD EPYC, Intel Xeon).", "RPBE single point on a slab, with a search for lower electronic states, 2 runs (108 to 113 atoms): 38 to 67 s each on 16 vCPUs (AMD EPYC, Intel Xeon).", "rev-vdW-DF2 force constants of an adsorbate by finite differences in the DFT code (113 atoms): 678 s on 16 vCPUs (Intel Xeon)."]}